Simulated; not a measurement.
{"formula": "NbNi12Ga3", "space_group": "P4/mmm", "property": "magnetic moments under pressure", "method": {"name": "r²SCAN, from cells of slightly less and more volume with the shape and atoms relaxed, at 0 K", "program": "dft", "known_error": "In our tests of r²SCAN on three strongly magnetic metals, the net moment's fall with pressure was within 12% of the measured one in two of them, but three times too small in YFe₂, and in 29 crystals whose d ln m/d ln V was 1 or more, another meta-GGA found no magnetic order in half, and typically differed by a factor of two in the rest."}, "caution": "The crystal's structure or ground state is in some doubt; see the notes after the results.", "values": {"log_moment_slope_with_log_volume": 1.15, "hydrostatic_bulk_modulus_GPa": 210}, "structure": {"cell": {"a": 3.576, "c": 14.137}, "sites": [["Nb", "1a", 0, 0, 0], ["Ni", "1c", 0.5, 0.5, 0], ["Ni", "1d", 0.5, 0.5, 0.5], ["Ni", "2h", 0.5, 0.5, 0.2529], ["Ni", "4i", 0, 0.5, 0.1287], ["Ni", "4i", 0, 0.5, 0.3768], ["Ga", "1b", 0, 0, 0.5], ["Ga", "2g", 0, 0, 0.2551]], "relaxed_in": "r²SCAN", "starting_structure": "a calculated one from the Materials Project"}, "ground_state": {"method": "r²SCAN", "program": "dft", "energy_above_hull_meV_per_atom": 0, "magnetic_order": "ferromagnetic", "kind_of_order_is_decided_in_this_method": false}, "notes_on_the_results": {"notes": ["With 2% less and more volume (steps of 0.02 in ln V), and the shape and atoms relaxed, in the same magnetic order, the pressure changes by +4.39 and −3.99 GPa, which is a bulk modulus of 210 GPa. Each 1% of volume changes a by 0.33% and c by 0.34%.", "The integral of the spin density's size, which is 0.18 μB per atom, changes by −2.28% when squeezed and by +2.31% when stretched, so d ln m/d ln V is 1.15. The net moment changes by −0.026 and +0.026 μB per formula unit.", "The remaining notes are on the crystal's structure and ground state.", "The magnetic order is undecided, since the lowest states are too close to rank with confidence. DFT often gives a metal weak moments that the real one lacks, so this one's may not be real."]}, "run_times": {"this_property": ["r²SCAN relaxation in a fixed cell, 5 runs (16 atoms, 484 k-points, spin-polarised): from 42 s (1 step) to 65 s (3 steps) on 16 vCPUs (Intel Xeon), summing to 4.5 min."]}}